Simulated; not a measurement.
{"formula": "NbNi5Pt2", "space_group": "Pbam", "property": "relaxed structure and formation energy", "method": {"name": "r²SCAN", "program": "dft", "known_error": "On magnetic metals in our tests, it missed measured formation enthalpies by 0.08 eV per atom and volumes by 2% on average. Its competing phases and elements may have used any of our builds. Put on one zero, their energies agreed within 0.13 meV per atom in nine of ten, but about one magnetic run in fifty ended in another state."}, "notes": ["A learned potential took the relaxation's first steps, and DFT finished it. No distortion of lower symmetry was looked for, except any that an order of spins or orbitals brings, so the crystal may be unstable against one.", "The values with spin–orbit coupling rest on a further run, with no atom moved and the spins started along c. All the others leave it out.", "The hull is built from a list of measured and predicted phases of these elements, in the same method. Most of those were relaxed by a learned potential and then loosely by DFT, which in a few left the potential's cell as it was.", "In our tests the cohesive energies of 22 transition metals missed by 0.4 eV per atom on average, and a compound carries its elements' errors in proportion.", "The states at the Fermi level are averaged over about 0.1 eV.", "A label such as Ni1 counts that element's sites, in the structure's order.", "The formation energy is relative to bcc Nb, ferromagnetic fcc Ni and fcc Pt.", "Our list of phases has no other structure of this formula, so none was compared.", "r²SCAN can give a metal moments that are too large, or that the real one lacks, and can choose the wrong order."], "values": {"formation_energy_eV_per_atom": -0.254, "energy_above_hull_meV_per_atom": 71, "cohesive_energy_eV_per_atom": 5.39, "band_gap_eV": 0.0, "states_at_fermi_level_per_eV_per_atom": 0.92, "unenhanced_sommerfeld_coefficient_mJ_per_K2_per_mol_of_atoms": 2.17, "density_g_per_cm3": 12.79, "volume_Å3_per_atom": 12.6, "magnetic_order": "ferromagnetic", "kind_of_order_is_decided_in_this_method": true, "net_moment_μB_per_formula_unit": 2.02, "formation_energy_with_spin_orbit_eV_per_atom": -0.252, "band_gap_with_spin_orbit_eV": 0.0, "states_at_fermi_level_with_spin_orbit_per_eV_per_atom": 0.94, "dimensions_of_bonding": 3, "is_polar": false, "nearest_neighbours_Å": {"Ni–Pt": 2.56, "Ni–Ni": 2.58, "Nb–Ni": 2.6}, "neighbours": {"Nb": "8 Ni (2 at 2.60 and 6 at 2.61 Å) and 4 Pt at 2.67 Å [cuboctahedron]", "Ni1": "4 Pt at 2.60 Å, 2 Nb at 2.61 Å and 6 Ni (2 at 2.61 and 4 at 2.63 Å) [cuboctahedron]", "Ni2": "7 Ni (2 at 2.58, 3 at 2.61 and 2 at 2.64 Å), 4 Pt (2 at 2.59 and 2 at 2.60 Å) and 1 Nb at 2.60 Å [cuboctahedron]", "Ni3": "4 Pt (2 at 2.56, 1 at 2.65 and 1 at 2.66 Å), 6 Ni (2 at 2.58, 2 at 2.63 and 2 at 2.64 Å) and 2 Nb at 2.61 Å [cuboctahedron]", "Pt": "10 Ni at 2.56 to 2.66 Å and 2 Nb at 2.67 Å [cuboctahedron]"}, "shortest_distances_of_other_pairs_Å": {"Pt–Pt": 3.63, "Nb–Nb": 3.71}, "lowest_mixture_of_other_formulas": [{"formula": "NbNiPt2", "space_group": "Pmmn", "share_of_atoms": 0.5, "formation_energy_eV_per_atom": -0.651, "structure_is_by_analogy": true}, {"formula": "Ni", "share_of_atoms": 0.5}], "energy_above_that_mixture_meV_per_atom": 71}, "structure": {"cell": {"a": 5.218, "b": 10.413, "c": 3.71}, "sites": [["Nb", "2a", 0, 0, 0], ["Ni", "2c", 0, 0.5, 0], ["Ni", "4g", 0.0144, 0.2495, 0], ["Ni", "4h", 0.247, 0.8741, 0.5], ["Pt", "4h", 0.2369, 0.6286, 0.5]], "relaxed_in": "r²SCAN", "before_relaxation": {"source": "a calculated one from the Alexandria database", "space_group": "Pbam", "cell": {"a": 5.282, "b": 10.527, "c": 3.731}, "sites": [["Nb", "2a", 0, 0, 0], ["Ni", "2c", 0, 0.5, 0], ["Ni", "4g", 0.0084, 0.247, 0], ["Ni", "4h", 0.247, 0.8733, 0.5], ["Pt", "4h", 0.236, 0.6274, 0.5]]}}, "run_times": {"relaxation_and_ground_state": ["The learned potential PET-OMat, first guess at the structure, which DFT may not use (16 atoms): 8 s on 4 vCPUs (Intel Xeon).", "r²SCAN single point, 2 runs (16 atoms): 22 s (216 k-points, light settings) and 32 s (48 k-points, spin-polarised) on 4 vCPUs (Intel Xeon).", "r²SCAN single point, 17 runs (spin-polarised): from 17 s (16 atoms, 216 k-points, light settings) to 5.3 min (32 atoms, 108 k-points, light settings) on 16 vCPUs (Intel Xeon), summing to 29 min.", "r²SCAN relaxation, 2 runs (16 atoms, spin-polarised, 5 steps): 37 s (180 k-points) and 3.0 min (420 k-points) on 16 vCPUs (Intel Xeon).", "r²SCAN single point, 10 runs (spin-polarised, light settings): from 2.8 min (16 atoms, 216 k-points) to 12 min (32 atoms, 108 k-points) on 16 vCPUs (Intel Xeon), summing to 61 min.", "r²SCAN single point (32 atoms, 108 k-points, spin-polarised, light settings): 31 min on 32 vCPUs (Intel Xeon).", "r²SCAN single point, with its SCF unconverged (32 atoms, 108 k-points, spin-polarised, light settings): 54 min on 16 vCPUs (Intel Xeon).", "r²SCAN single point with band energies (16 atoms, 420 k-points, bands at 225 k-points, spin-polarised): 2.2 min on 16 vCPUs (Intel Xeon).", "r²SCAN single point with density of states (16 atoms, 96 k-points, 768-point k-mesh for the density of states, spin-polarised): 58 s on 16 vCPUs (Intel Xeon).", "r²SCAN+SOC single point with density of states (16 atoms, 96 k-points, 768-point k-mesh for the density of states): 3.5 min on 16 vCPUs (Intel Xeon).", "Together these used 57 vCPU-hours."]}}